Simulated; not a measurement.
{"formula": "Fe2MnAl", "space_group": "I4mm", "property": "magnetic ground state among collinear orders", "method": {"name": "r²SCAN", "program": "dft", "known_error": "On metals of V to Ni other than oxides and halides in our tests, it told rightly whether a magnet has a net moment or is an antiferromagnet in 82 of 96, made strong magnets' net moments 14% too large on average, and gave moments to 13 of 22 that have no magnetic order."}, "notes": ["The moments are spins alone, and a site's is that within a sphere whose radius is about 0.4 of its atom's shortest bond.", "r²SCAN puts the magnetic metals Cr, Fe and Co too low in energy beside many of their compounds, so one that has been made can seem unstable, most of all where that element is among its competing phases.", "Plain r²SCAN's moments in the antiferromagnetic metals that we tested were about right where the measured ones are large, but 1 to 2 μB too high where those are about 2 μB or less. Plain r²SCAN also gives moments, small or large, to many metals that have no magnetic order."], "caution": "Some of these results are doubtful; see the notes after them.", "values": {"magnetic_order": "antiferromagnetic", "kind_of_order_is_decided_in_this_method": false, "net_moment_μB_per_formula_unit": 0.0, "site_moments_μB": {"Fe": [2.53, -2.53], "Mn": [3.38, -3.38], "Al": [0.04, -0.04]}, "list_of_orders": [{"order": "the ground state's order (spins opposed in none of the Fe–Fe pairs at 2.56 Å, none of the Fe–Mn pairs at 2.63 Å and all at 2.66 Å)", "energy_meV_per_magnetic_atom": -11.8}, {"order": "spins opposed in none of the Fe–Fe pairs at 2.56 Å, all of the Fe–Mn pairs at 2.63 Å and none at 2.66 Å", "energy_meV_per_magnetic_atom": -8.6}, {"order": "parallel spins", "energy_meV_per_magnetic_atom": 0}, {"order": "Fe opposed to Mn (spins opposed in none of the Fe–Fe pairs at 2.56 Å, all of the Fe–Mn pairs at 2.63 Å and all at 2.66 Å)", "energy_meV_per_magnetic_atom": 37}, {"order": "spins opposed in all of the Fe–Fe pairs at 2.56 Å, half of the Fe–Mn pairs at 2.63 Å and half at 2.66 Å", "energy_meV_per_magnetic_atom": 205}]}, "measured": ["Measured on Fe2MnAl (L2_1, Fm-3m): saturation moment per atom 0.395 μB.", "Measured on Fe2MnAl (L21): saturation moment per atom 0.395 μB (spontaneous magnetisation at 4.2 or 5 K).", "Measured on MnAlFe2 (Fm-3m): saturation moment per atom 0.395 μB (magnetization)."], "structure": {"cell": {"a": 3.622, "c": 7.716}, "sites": [["Fe", "4b", 0, 0.5, 0], ["Mn", "2a", 0, 0, 0.2472], ["Al", "2a", 0, 0, 0.7484]], "relaxed_in": "r²SCAN", "starting_structure": "a calculated one from the Materials Project"}, "ground_state": {"method": "r²SCAN", "program": "dft", "energy_above_hull_meV_per_atom": 85}, "notes_on_the_results": {"notes": ["By their coarse meshes of k-points, the list's energies can be several meV off.", "The crystal's structure is within 0.1 Å of space group I4/mmm.", "The crystal's relaxation began in space group Fm-3m with 4 atoms in the primitive cell, and didn't keep that symmetry.", "Another structure of this formula, one from the Materials Project in space group F-43m, lies 71 meV per atom below the crystal.", "The magnetic order is undecided, since the lowest states are too close to rank with confidence. One of them has a net moment of 8.7 μB per formula unit, and the values are for another. Spins are parallel out to 2.63 Å, and opposed in all of the Fe–Mn pairs at 2.66 Å and in none of the Fe–Fe pairs at 3.62 Å. The spins form (001) layers 2.0 Å apart, two up and two down. In the usual cubic axes of the undistorted crystal, they are (100) layers.", "This is the lowest state found from 29 collinear starts. The list's distances and energies, per Fe or Mn atom, are from rougher runs with fewer k-points, on one structure close to the final one. With the two compared states relaxed and with the full k-points, this state lies 113 meV per Fe or Mn atom below parallel spins. With the full k-points, and relaxed, the order that promised the most (at −8.6 in the rougher runs) lies within 0.1 meV per Fe or Mn atom of this state. In the list, the lowest state with parallel spins has a net 8.6 μB per formula unit, and the compared run has 7.6. The list leaves out further states, from +109 up.", "A start with parallel spins that is relaxed from this order's structure ends 3.9 meV per Fe or Mn atom above it. So the larger difference holds a change of structure, and isn't only a coupling of the spins.", "Parallel spins lie far closer to this order in the list, so they have a lower state than the one that was relaxed. The final difference is then too large for a coupling of the spins."]}}